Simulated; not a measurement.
{"formula": "BiMgMnO6", "space_group": "P-1", "property": "magnetic ground state among collinear orders", "method": {"name": "r²SCAN", "program": "dft", "known_error": "On insulators without a U in our tests, it told rightly whether a magnet has a net moment or is an antiferromagnet in 124 of 135, missed measured ordered moments by 0.4 μB on average, and gave an order to 9 of 22 that really have none. Its competing phases and elements may have used any of our builds. Put on one zero, their energies agreed within 0.13 meV per atom in nine of ten, but about one magnetic run in fifty ended in another state."}, "notes": ["The moments are spins alone, and a site's is that within a sphere whose radius is about 0.4 of its atom's shortest bond.", "A label such as Mn2 counts that element's sites, in the structure's order.", "The values with spin–orbit coupling rest on a further run, with no atom moved and the spins started along c. All the others leave it out."], "caution": "Some of these results are doubtful; see the notes after them.", "values": {"magnetic_order": "ferrimagnetic", "kind_of_order_is_decided_in_this_method": true, "net_moment_μB_per_formula_unit": 1.0, "magnetisation_T": 0.12, "site_moments_μB": {"Mn2": -2.37, "Mn1": 2.33, "O11": 0.44, "O3": 0.34, "O1": 0.18, "O4": 0.12, "O7": 0.27, "O6": 0.46}, "with_spin_orbit": {"sizes_of_spin_moments_μB": {"Mn": 2.36, "O": {"from": 0.01, "to": 0.46}}, "net_spin_moment_μB_per_formula_unit": 1.0}, "without_it_on_the_same_k_points": {"sizes_of_spin_moments_μB": {"Mn": 2.35, "O": {"from": 0.01, "to": 0.46}}, "net_spin_moment_μB_per_formula_unit": 1.0}, "list_of_orders_from_another_structure_or_filling": [{"order": "parallel spins", "energy_meV_per_magnetic_atom": 0}, {"order": "spins opposed in none of the Mn–Mn pairs at 5.18 Å and all at 5.28 Å", "energy_meV_per_magnetic_atom": 16.2}, {"order": "the ground state's order (spins opposed in 2/3 of the Mn–Mn pairs at 5.18 Å and half at 5.28 Å)", "energy_meV_per_magnetic_atom": 29}, {"order": "spins opposed in none of the Mn–Mn pairs at 5.18 Å and half at 5.28 Å", "energy_meV_per_magnetic_atom": 50}]}, "structure": {"cell": {"a": 5.194, "b": 9.063, "c": 9.821, "alpha": 65.13, "beta": 75.72, "gamma": 89.09}, "sites": [["Bi", "2i", 0.1127, 0.4565, 0.7543], ["Bi", "2i", 0.3759, 0.0381, 0.2532], ["Mg", "1a", 0, 0, 0], ["Mg", "1e", 0.5, 0.5, 0], ["Mg", "2i", 0.251, 0.2502, 0.5015], ["Mn", "2i", 0.1382, 0.789, 0.7493], ["Mn", "2i", 0.3726, 0.7112, 0.2508], ["O", "2i", 0.0139, 0.6978, 0.6369], ["O", "2i", 0.0151, 0.6535, 0.37], ["O", "2i", 0.0363, 0.9998, 0.6207], ["O", "2i", 0.2143, 0.8918, 0.8646], ["O", "2i", 0.2275, 0.5831, 0.8687], ["O", "2i", 0.23, 0.2674, 0.1237], ["O", "2i", 0.267, 0.235, 0.8789], ["O", "2i", 0.2785, 0.9163, 0.1303], ["O", "2i", 0.2907, 0.6129, 0.1307], ["O", "2i", 0.4685, 0.8004, 0.3724], ["O", "2i", 0.4735, 0.5026, 0.3807], ["O", "2i", 0.4894, 0.8458, 0.6296]], "relaxed_in": "r²SCAN", "starting_structure": "a calculated one from the Alexandria database"}, "ground_state": {"method": "r²SCAN", "program": "dft", "energy_above_hull_meV_per_atom": 193}, "notes_on_the_results": {"notes": ["By their coarse meshes of k-points, the list's energies can be several meV off.", "The runs in the list of orders had another structure, spin state or filling of the orbitals than the ground state, so their energies don't measure the coupling of its spins.", "The crystal's relaxation began in space group P-31c with 18 atoms in the primitive cell, and didn't keep that symmetry.", "Spins are opposed in all of the Mn1–Mn2 pairs at 5.09 Å and in all at 5.12 Å.", "This is the lowest state found from 14 collinear starts. The list's distances and energies, per Mn, are from rougher runs with fewer k-points, on the structure to which parallel spins first relaxed. With the two compared states relaxed and with the full k-points, this state lies 21 meV per Mn below parallel spins. The list leaves out further states, from +54 up.", "This order ends lower than in the list, after a relaxation that strains the crystal by up to 3.4% and shifts atoms by up to 0.14 Å.", "Parallel spins gain 41 meV per Mn on leaving the crystal's symmetry, under which the electrons share a degenerate level's orbitals equally. That comes from filling some of those orbitals rather than others, together with the distortion, and mostly from the filling if the atoms hardly move. The comparison of the orders allows for it.", "The ground state's band edges weren't searched for again with spin–orbit coupling, so its gap with that may be too wide.", "Without a U, the gap in r²SCAN of a compound with moments on an open d shell can be several times too narrow."]}}